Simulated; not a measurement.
{"formula": "Ni3Tl2S2", "space_group": "R-3m", "property": "optical response and colour of a metal", "method": {"name": "r²SCAN", "program": "dft", "known_error": "In our tests on 21 metals, its reflectance near 633 nm missed the measured one by 4 percentage points in the median, but by 19 to 28 in copper, TiN and AuAl₂, and in an earlier test by 38 in VN."}, "notes": ["The spectrum is that of independent particles, without local fields or spin–orbit coupling. The free electrons' damping isn't calculated, but taken as 0.1 eV. The transitions between bands are smeared by 0.1 eV, and their lifetimes, which would smooth peaks and dips, are left out.", "A reflectance is a flat surface's at normal incidence, and the colour is that of its mirror reflection in daylight. They and ε are means over polarisations. The film is free-standing and has that mean ε, and the sunlight is AM1.5G. The sphere is far smaller than the wavelength, and a value for a range is a mean over photon energy. The dip is the lowest clear local minimum from 390 to 750 nm, and its place is only rough.", "These are the figures of the magnetic order that is given, and can change much with that order. The plasma energy and colour can be far off if the moments are false.", "The lowest plasmon is taken as the first energy at which ε₁ rises through zero with an ε₂ under 2, or under 5 if that zero is sharp. The strongest peak of energy loss can lie far higher."], "caution": "The crystal's structure or ground state is in some doubt; see the notes after the results.", "structure": {"cell": {"a": 5.487, "c": 13.879}, "sites": [["Ni", "9d", 0.5, 0, 0.5], ["Tl", "3a", 0, 0, 0], ["Tl", "3b", 0, 0, 0.5], ["S", "6c", 0, 0, 0.2719]], "relaxed_in": "r²SCAN", "starting_structure": "a calculated one from the Materials Project"}, "values": {"unscreened_plasma_energy_of_free_electrons_eV": 2.83, "least_unscreened_plasma_energy_over_polarisations_eV": 2.34, "polarisation_of_plasmon_and_onset": "across c", "lowest_plasmon_eV": 7.96, "interband_onset_eV": null, "reflectance_percent": {"450 nm": 43, "550 nm": 42, "633 nm": 46, "650 nm": 46}, "permittivity_at_633_nm": {"ε1": 0.76, "ε2": 12}, "dip_in_reflectance": {"wavelength_nm": 540, "reflectance_percent": 42}, "interband_ε2": {"0.5 eV": 46, "0.75 eV": 25, "1 eV": 20, "1.25 eV": 19, "1.5 eV": 18, "2 eV": 12, "3 eV": 13, "5 eV": 5.2}, "colour_CIELAB": {"L*": 72, "a*": 3, "b*": -1, "C*": 3}, "sunlight_absorbed_by_an_opaque_piece_percent": 50, "daylight_through_a_10_nm_film_percent": 37, "width_of_hyperbolic_range_eV": 0.0, "absorption_of_a_small_sphere_in_water_um2_per_um3": {"400 to 700 nm": 17, "700 to 1350 nm": 7.0}, "mean_interband_ε2_from_800_to_2500_nm": 23}, "ground_state": {"method": "r²SCAN", "program": "dft", "energy_above_hull_meV_per_atom": 0, "magnetic_order": "ferromagnetic", "kind_of_order_is_decided_in_this_method": false}, "notes_on_the_results": {"notes": ["The free electrons' plasma energy is 2.83 eV (3.0 across c and 2.3 along c). The plasmon is given for light polarised across c, where the crystal conducts best. That polarisation's ε₁ first rises through zero at 2.25 eV, but with an ε₂ of 12 that is too damped to count as a plasmon. The lowest zero that is sharp, or has little loss, is the plasmon at 7.96 eV. By axis, the lowest plasmons are: 7.96 eV (a zero at 2.25 eV is too damped) across c and none under 8 eV (a zero at 0.74 eV is too damped) along c.", "Up to 8 eV, the mean ε₂ of the transitions between bands has a local peak of 8.2 at 6.4 eV. For light polarised across c, the ε₂ of the transitions between bands is already over 1 at 0.3 eV, the lowest energy that is looked at, so no onset is given. A clear window, in which it stays under 1 just above the plasmon, is looked for only where the plasmon lies under 5 eV.", "At 633 nm, by axis, ε is −3.0 + 15i across c and 8.3 + 7.3i along c. Depending on the polarisation, it reflects 53% across c and 32% along c, a contrast of 21 points.", "Between 0.5 and 5 eV, a small sphere of it in water absorbs with its most prominent peak at 4.56 eV, where its cross-section for each volume is 65 μm² per μm³ and ε is −0.77 + 4.5i for the polarisation that absorbs most. The sphere's plasmon needs ε₁ near −3.5 and a small ε₂.", "From 2.92 eV to 4.71 eV, ε₁ is negative for one polarisation and positive for another, and that is the widest of several such stretches. But to count as hyperbolic it has to be larger in size than ε₂ in both, and no such range is 0.05 eV wide. Within that stretch it comes nearest at 3.24 eV, where ε is −3.3 + 8.5i across c and 3.9 + 10i along c.", "The remaining notes are on the crystal's structure and ground state.", "The magnetic order is undecided, since the lowest states are too close to rank with confidence. DFT often gives a metal weak moments that the real one lacks, so this one's may not be real."]}, "run_times": {"this_property": ["r²SCAN single point with independent-particle optics, with its SCF unconverged, 2 runs (7 atoms, 9×9×9 k-mesh, 52 empty bands, spin-polarised): 3.7 to 7.8 min each on 4 vCPUs (AMD EPYC).", "r²SCAN single point with independent-particle optics (7 atoms, 9×9×9 k-mesh, 52 empty bands, spin-polarised): 12 min on 16 vCPUs (AMD EPYC).", "Together these used 3.9 vCPU-hours."]}}